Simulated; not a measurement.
{"formula": "LiB2N2H11", "space_group": "P2_1/c", "property": "effective masses", "method": {"name": "r²SCAN+rVV10 without spin–orbit coupling or phonons, as the bare bands' conductivity masses, averaged over each edge's carriers at 300 K", "program": "The DFT code and BoltzTraP2 26.3.1", "known_error": "We have no test on bands as narrow as its holes', whose masses depend strongly on the functional, and whose real carriers often hop as small polarons, while in our tests the electrons' masses of 12 semiconductors were 8% off HSE06's."}, "notes": ["A carrier's mass is the harmonic mean over directions.", "The distance to the next band is the least at one k-point, among the states within 0.1 eV of the edge.", "Coordinates of k are in the reciprocal axes of the conventional cell.", "The remaining notes are on the crystal's structure and ground state.", "The gap in r²SCAN+rVV10 is typically 20 to 30% too narrow, by our tests."], "values": {"electron_mass_mₑ": 1.4, "electron_masses_by_direction_mₑ": {"at 12° from the normal to the bc plane": 1.1, "along b": 1.2, "at 12° from c": 2.3}, "electron_density_of_states_mass_mₑ": 2.3, "effective_density_of_conduction_states_at_300_K_per_cm3": 8.7e+19, "conduction_bottom_at": "Γ", "distance_to_the_next_conduction_band_eV": 0.04, "hole_mass_mₑ": 4.0, "hole_masses_by_direction_mₑ": {"along c": 1.8, "along b": 5.8, "normal to the bc plane": 29}, "hole_density_of_states_mass_mₑ": 7.5, "effective_density_of_valence_states_at_300_K_per_cm3": 5.1e+20, "valence_top_at": "near k = (0.08, 0.07, 0.41)", "distance_to_the_next_valence_band_eV": 0.0}, "structure": {"cell": {"a": 6.765, "b": 14.346, "c": 5.021, "beta": 99.48}, "sites": [["Li", "4e", 0.0903, 0.0828, 0.1999], ["B", "4e", 0.0611, 0.587, 0.7746], ["B", "4e", 0.4291, 0.1445, 0.0994], ["N", "4e", 0.0038, 0.6516, 0.9945], ["N", "4e", 0.4554, 0.1237, 0.7967], ["H", "4e", 0.0828, 0.2055, 0.5883], ["H", "4e", 0.0827, 0.0367, 0.821], ["H", "4e", 0.1185, 0.6282, 0.5842], ["H", "4e", 0.129, 0.6834, 0.0942], ["H", "4e", 0.1971, 0.5344, 0.8751], ["H", "4e", 0.2746, 0.1891, 0.0933], ["H", "4e", 0.344, 0.0818, 0.7011], ["H", "4e", 0.4105, 0.5925, 0.7158], ["H", "4e", 0.419, 0.0707, 0.2159], ["H", "4e", 0.4278, 0.6893, 0.2921], ["H", "4e", 0.4528, 0.1842, 0.6884]], "relaxed_in": "r²SCAN+rVV10", "starting_structure": "a calculated one from the Materials Project"}, "ground_state": {"method": "r²SCAN+rVV10", "program": "dft", "energy_above_hull_meV_per_atom": 42, "magnetic_order": "none"}, "run_times": {"this_property": ["r²SCAN+rVV10 single point with band energies, 7 runs (64 atoms, 20 k-points): from 7 s (bands at 2 k-points) to 45 s (bands at 272 k-points) on 16 vCPUs (AMD EPYC), summing to 3.3 min.", "BoltzTraP2, band interpolation and Boltzmann transport (64 atoms, 8 bands, 667 irreducible k-points): 19 s on 4 vCPUs (AMD EPYC).", "Together these used 54 vCPU-minutes."]}}